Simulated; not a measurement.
{"formula": "Nb2Fe3Ir", "space_group": "R-3m", "property": "magnetic moments under pressure", "method": {"name": "r²SCAN, from cells of slightly less and more volume with the shape and atoms relaxed, at 0 K", "program": "dft", "known_error": "In our tests of r²SCAN on three strongly magnetic metals, the net moment's fall with pressure was within 12% of the measured one in two of them, but three times too small in YFe₂, and in 29 crystals whose d ln m/d ln V was 1 or more, another meta-GGA found no magnetic order in half, and typically differed by a factor of two in the rest."}, "notes": ["The values leave out spin–orbit coupling.", "The remaining notes are on the crystal's structure and ground state.", "r²SCAN puts the magnetic metals Cr, Fe and Co too low in energy beside many of their compounds, so one that has been made can seem unstable, most of all where that element is among its competing phases.", "r²SCAN can give a metal moments that are too large, or that the real one lacks, and can choose the wrong order."], "structure": {"cell": {"a": 4.88, "c": 12.518}, "sites": [["Nb", "6c", 0, 0, 0.3734], ["Fe", "9d", 0.5, 0, 0.5], ["Ir", "3a", 0, 0, 0]], "relaxed_in": "r²SCAN", "starting_structure": "a calculated one from the Alexandria database"}, "values": {"log_moment_slope_with_log_volume": 1.26, "hydrostatic_bulk_modulus_GPa": 194}, "ground_state": {"method": "r²SCAN", "program": "dft", "energy_above_hull_meV_per_atom": 55, "magnetic_order": "antiferromagnetic"}, "notes_on_the_results": {"notes": ["With 2% less and more volume (steps of 0.02 in ln V), and the shape and atoms relaxed, in the same magnetic order, the pressure changes by +4.02 and −3.74 GPa, which is a bulk modulus of 194 GPa. Each 1% of volume changes a by 0.37% and c by 0.27%.", "The integral of the spin density's size, which is 1.56 μB per atom, changes by −2.65% when squeezed and by +2.38% when stretched, so d ln m/d ln V is 1.26."]}, "run_times": {"this_property": ["r²SCAN relaxation in a fixed cell, 5 runs (12 atoms, 500 k-points, spin-polarised): from 25 s to 41 s (both of those: 3 steps) on 16 vCPUs (Intel Xeon), summing to 2.9 min."]}}